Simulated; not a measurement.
{"material": "amorphous Sn₆₈Ga₂₁Hf₁₁ oxide", "family": "amorphous oxide semiconductors", "design": {"base": "Sn", "second": "Ga", "second_percent": 21, "third": "Hf", "third_percent": 11, "fourth": null, "fourth_percent": 0}, "nominal_atomic_percent": {"Ga": 7.25, "Hf": 3.8, "O": 65.46, "Sn": 23.49}, "method": "The learned potential PET-MAD-S 1.6 cooled 6 melts of about 100 atoms (starting temperature 3300 to 3700 K) at 74 to 230 K/ps, with its pressure corrected to DFT's, to 45% of their starting temperature, and then to 300 K in a few ps. r²SCAN+rVV10 then relaxed each glass's atoms and volume at 0 K. Springs kept the hot anions from pairing. So fast a quench leaves more disorder than a real glass has, and the composition may really crystallise or unmix. VASP then calculated the cells in r²SCAN+rVV10 at one k-point, without spin. A cell counts as relaxed if no force is over 0.15 eV/Å. A learned potential proposes how the ions follow a strain or a field, and directions in which it slides are pinned. That can leave one cell's modulus a fifth too high. The moduli are Voigt's averages, an upper bound. Neighbours are counted within 1.32 times the cation's usual distance to its three nearest anions, and their means are over the cations. The mean bond length averages each kind of bond's median. The formation energy is from the elements' crystals and molecules, whose runs had their own cutoff and k-meshes, with no correction. The electrons' responses are plain r²SCAN's. ε∞ is from our DFT code, by perturbation theory on a 3×3×3 mesh, with the cells as VASP had relaxed them. The ions' part of κ is VASP's, with Born charges from a finite field at one k-point. The spectrum is VASP's, of independent electrons on a 3×3×3 mesh, with the empty bands raised by HSE06's shift. Tauc's line is fitted where α is 30,000 to 200,000 per cm, and no gap is given where it ends well below the cells' lowest transitions. The index is at 633 nm, from our DFT code's ε∞, with that spectrum's dispersion.", "check_against_measurements": {"summary": "Against measurements on dense films and bulk glasses of oxides and oxynitrides, this method's mean error, and its root-mean-square error in a change, were: density 1% low and 5% (45 cases); Young's modulus 18% low and 21% (29 cases); index 1% high and 3% (34 cases); dielectric constant κ 3% low and 37% (76 cases); Tauc gap 13% low and 23% (31 cases, and 1 with no value). Over amorphous materials of all sorts, they were 1% high and 2% for 50 bond lengths, and 1% high and 13% for 53 coordination numbers. No formation energy or thermal conductivity was compared. Those cases had ε∞ from VASP's finite field at one k-point, so the index and κ with our DFT code's ε∞ haven't been compared with measurements.", "properties": {"density": {"bar": "met", "least_change_taken_as_resolved": "12%"}, "Young's modulus": {"bar": "missed, with an error in a change of 21% (23% among films), against a bar of 11% and 64% for predicting no change", "least_change_taken_as_resolved": "26%"}, "refractive index": {"bar": "missed, with an error in a change of 4.1% among films, against a bar of 3.5% and 19% for predicting no change", "least_change_taken_as_resolved": "7%"}, "dielectric constant κ": {"bar": "missed, with an error in a change of 37% (45% among films), against a bar of 15% and 90% for predicting no change", "least_change_taken_as_resolved": "57%"}, "mean bond length": {"bar": "missed, with an error in a change of 2.7% among films, against a bar of 2% and 22% for predicting no change", "least_change_taken_as_resolved": "4%"}, "mean coordination number": {"bar": "missed, with an error in a change of 13% (15% among films), against a bar of 10% and 69% for predicting no change", "least_change_taken_as_resolved": "17%"}}}, "density_g_per_cm3": {"mean": 6.638, "standard_error": 0.08, "cells": 6}, "youngs_modulus_gpa": {"mean": 128.88, "standard_error": 2.491, "cells": 6}, "refractive_index": {"mean": 2.077, "standard_error": 0.016, "cells": 4}, "static_dielectric_constant": {"mean": 14.234, "standard_error": 0.401, "cells": 4}, "mean_coordination": {"mean": 5.726, "standard_error": 0.062, "cells": 6}, "mean_bond_length_angstrom": {"mean": 2.047, "standard_error": 0.006, "cells": 6}, "formation_energy_ev_per_atom": {"mean": -2.003, "standard_error": 0.012, "cells": 6}, "reuss_lower_bound_on_youngs_modulus_gpa": 120.021, "neighbours": {"Ga": {"O": {"number": 4.886, "median_distance_angstrom": 1.916}}, "Hf": {"O": {"number": 6.87, "median_distance_angstrom": 2.132}}, "O": {"Ga": {"number": 0.546, "median_distance_angstrom": 1.916}, "Hf": {"number": 0.401, "median_distance_angstrom": 2.132}, "Sn": {"number": 2.076, "median_distance_angstrom": 2.065}}, "Sn": {"O": {"number": 5.801, "median_distance_angstrom": 2.065}}}, "notes_on_the_results": {"remarks": ["2 of the 6 melts showed Bragg peaks at first, and ended amorphous only when cooled again, faster.", "HSE06's highest filled and lowest empty levels at Γ, which may be a defect's, lie 2.85, 2.79, 2.86, 2.23 eV apart in the cells. It puts the six levels on each side of the gap 1.14 eV further apart, on average, than r²SCAN does.", "No Tauc gap is given, since the fitted line ends below the cells' lowest transitions.", "The cells' own indices are 2.044, 2.092, 2.060, 2.113, and those cells' mean density is 6.596 g/cm³."]}, "run_times": ["r²SCAN response to a field in our DFT code, 4 runs (99 to 104 atoms): 32 to 40 s each on one H100."]}